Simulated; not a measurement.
{"formula": "CaAg2RhF8", "space_group": "P2/m", "property": "band gap", "method": {"name": "HSE06, without phonons or spin–orbit coupling", "program": "dft", "known_error": "We have no test on such magnets, and in our tests on 44 magnetic insulators of 3d metals HSE06 missed the measured gap by 0.7 eV on average."}, "notes": ["The least direct gap is taken within one spin.", "In our tests on eight semiconductors of Ru or Ir, HSE06's gaps were 0.3 eV wider than measured on average, and r²SCAN's were the nearer in six.", "Coordinates of k are in the reciprocal axes of the conventional cell.", "The remaining notes are on the crystal's structure and ground state.", "Without a U, r²SCAN can turn an insulating oxide or halide with moments into a metal.", "r²SCAN can give a metal moments that are too large, or that the real one lacks, and can choose the wrong order."], "caution": "The crystal's structure or ground state is in some doubt; see the notes after the results.", "values": {"band_gap_eV": 0.12, "gap_type": "indirect", "valence_top_at": "zone-boundary point k = (0, 0.5, 0)", "conduction_bottom_at": "zone-boundary point k = (0, 0.5, 0.5)", "least_direct_gap_eV": 0.25, "least_direct_gap_at": "zone-boundary point k = (0, 0.5, 0)", "sizes_of_the_largest_moments_within_atomic_spheres_μB": {"Ag": 0.31, "F": 0.1}}, "structure": {"cell": {"a": 4.453, "b": 6.952, "c": 5.452, "beta": 96.82}, "sites": [["Ag", "2i", 0, 0.2568, 0], ["Ca", "1g", 0.5, 0, 0.5], ["Rh", "1h", 0.5, 0.5, 0.5], ["F", "2m", 0.063, 0, 0.2524], ["F", "2n", 0.1187, 0.5, 0.2815], ["F", "4o", 0.4026, 0.2826, 0.7121]], "relaxed_in": "r²SCAN", "starting_structure": "a calculated one from the Alexandria database"}, "ground_state": {"method": "r²SCAN", "program": "dft", "energy_above_hull_meV_per_atom": 42, "band_gap_eV": 0.0, "magnetic_order": "ferromagnetic", "kind_of_order_is_decided_in_this_method": false}, "notes_on_the_results": {"notes": ["Both edges belong to the minority spin.", "The remaining notes are on the crystal's structure and ground state.", "The magnetic order is undecided, since the lowest states are too close to rank with confidence.", "The ground state's Fermi level lies about 0.4 eV below a gap of about 1.9 eV, with 1 hole between them for every 12 atoms."]}, "run_times": {"this_property": ["HSE06 single point with band energies, 2 runs (12 atoms, 90 k-points, spin-polarised): 68 s (bands at 15 k-points) and 72 s (bands at 5 k-points) on 16 vCPUs (AMD EPYC).", "PBEsol+U single point, 2 runs (12 atoms, 20 k-points, spin-polarised): 8 s each on 4 vCPUs (AMD EPYC).", "PBEsol+U search for the lowest filling of the orbitals (12 atoms, 20 k-points, spin-polarised, light settings): 13 s on 4 vCPUs (AMD EPYC).", "HSE06 single point with band energies (12 atoms, 90 k-points, bands at 15 k-points, spin-polarised): 16 min on 16 vCPUs (AMD EPYC).", "Together these used 4.9 vCPU-hours."]}}